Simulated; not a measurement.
{"material": "amorphous SiO₂/largely crystalline HfO₂ with an oxide layer of 75% Ac and 25% Pm", "family": "dipole layers between amorphous silica and largely crystalline hafnia", "design": {"dopant": "Ac", "codopant": "Pm", "share": 25}, "added_cations_1e14_per_cm2": {"Ac": 5.44, "Pm": 1.81}, "method": "Learned potentials made this structure. NEP89 quenched the two films, and PET-MAD relaxed them, and then, with every mass set to 25 u, melted the middle of the stack at 5000 K, held it at 3200 K for 4.5 ps, cooled it to 1400 K in 9 ps and then to 100 K, and relaxed it. r²SCAN in our DFT code at 500 eV (PAW, Γ point, dipole correction) then relaxed it for up to 12 steps, towards 0.12 eV/Å. Atoms tagged 0 stayed where the potentials put them, and those tagged 2 moved as one body. The undoped stacks' and crystalline oxides' values were calculated beforehand in our DFT code, with the same PAW files. A threshold shift is the vacuum step of a blank, which is the same stack with a layer of HfO₂, less this stack's. The learned potential is poor for open 4f shells, so it melted La in place of Pm, and only the DFT relaxation tells the two apart. There Pm is trivalent, with its 4f electrons held in the core, so their levels are left out of the gap.", "check_against_measurements": "This method missed its check: for six elements, differences between mean shifts were 0.32 V off, where 0.25 was allowed and predicting no change gives 0.44. That supports a large change's direction, and not its size. The other quantities are unchecked. No measured shift was compared for Ac. No measured shift was compared for Pm.", "limits": "There is no silicon channel, gate metal or fixed charge, and the layer was put at the interface by hand. The potentials have no explicit long-range electrostatics. PET-MAD's energies favour large dipoles more than r²SCAN's do, so it probably exaggerates differences between layers. The slab's free faces can set its gap. The melt's height is fixed by an assumed volume for each oxide, which the added thickness mostly repeats.", "note": "This is one small glass. Its step scatters from glass to glass by 0.6 to 1.2 V, depending on the layer, so only the mean of many is a prediction. A state's shares are as our DFT code divides it among the atoms, and another division would give other shares.", "caution": "Some of these results are doubtful; see the notes after them.", "zero_of_the_shifts": "The blank only adds HfO₂ to HfO₂, which should shift nothing, yet its vacuum step lies 0.26 ± 0.05 V from that of the stack with no layer, for an unknown cause. So the zero of these shifts is unsure by about that much, and those from the blank were mostly more negative than the measured ones.", "threshold_shift_of_all_cells_V": {"mean": -0.536, "standard_error": 0.059, "cells": 127, "mean_from_the_stack_with_no_layer": -0.267}, "r2SCAN": {"vacuum_step_hafnia_less_silica_eV": -1.484, "slab_gap_eV": 3.471, "highest_filled_state_shares": {"O": 0.95, "Si": 0.0, "Hf": 0.03, "Ac": 0.01, "Pm": 0.01}, "lowest_empty_state_shares": {"O": 0.54, "Si": 0.0, "Hf": 0.2, "Ac": 0.02, "Pm": 0.24}, "threshold_shift_V": -0.124, "largest_force_left_eV_per_angstrom": 0.113, "dopants": {"Ac": {"effective_coordination_number": 6.02, "oxygen_bond_angstrom": 2.557, "share_of_its_oxygens_on_Si": 0.54, "share_of_its_oxygens_on_Hf": 0.5}, "Pm": {"effective_coordination_number": 5.64, "oxygen_bond_angstrom": 2.366, "share_of_its_oxygens_on_Si": 0.25, "share_of_its_oxygens_on_Hf": 0.75}}, "Si_O_Si_bridges": 41, "oxygens_on_one_Si": 14, "O_O_bonds": 0}, "structure_from_the_learned_potentials": {"cell_angstrom": [10.5, 10.5, 30.0], "elements": "O O O Si O Si O Si O O O Si Si O Si O Si O O Si O O O Si Si O O O Si Si O Si O Si O Si O Si O Si O O Si O Si O O O O Si O O O O O O O O O O Si O Si O Si O O O O O Si O Hf Hf O Hf O O O O O O Hf O Hf Hf O Hf O Hf O O O O O Hf Hf Hf O O Hf O Hf O O O O Hf Hf O O O Hf O O O Hf O O Hf O O O Hf O O O O O O Hf O Hf O O O Hf O O Hf O O Hf O O O O O Ac Ac Ac O Pm O Ac O O O Pm O Ac Ac O O", "tags": "11101001101000111110100100000011100101010110010010110101001111001000111022211212212212111122111211121212112121212212112221222121211121221212122111111111111111111111", "positions_angstrom": [[2.531, 5.841, 10.085], [4.366, 1.184, 12.714], [4.616, 0.302, 10.021], [3.048, 6.274, 8.614], [5.541, 5.646, 9.939], [3.704, 4.766, 6.149], [3.866, 1.414, 7.659], [4.582, 0.01, 11.626], [0.655, 8.595, 11.877], [5.513, 8.206, 5.534], [7.092, 7.568, 12.894], [8.765, 9.824, 6.467], [5.03, 0.634, 8.476], [2.208, 0.648, 5.71], [1.796, 9.753, 11.837], [5.967, 9.805, 12.074], [5.642, 7.113, 9.192], [9.445, 6.972, 10.759], [8.256, 1.701, 10.083], [8.962, 6.721, 6.658], [8.804, 2.323, 16.011], [8.94, 5.704, 7.938], [10.147, 10.12, 5.622], [1.266, 4.925, 14.03], [7.987, 1.631, 8.454], [7.657, 6.452, 5.688], [0.04, 3.918, 9.095], [5.44, 9.821, 7.585], [5.764, 9.775, 5.978], [8.961, 4.293, 8.734], [1.451, 0.246, 13.069], [7.003, 8.639, 11.69], [0.459, 1.471, 9.066], [3.611, 1.467, 6.059], [2.461, 5.691, 5.546], [7.948, 0.984, 15.71], [8.666, 0.412, 7.657], [7.659, 2.913, 10.973], [1.766, 6.825, 7.793], [0.731, 10.389, 9.166], [6.324, 6.992, 7.732], [8.19, 4.317, 10.191], [2.456, 4.645, 11.156], [6.371, 1.542, 8.526], [6.106, 6.777, 6.126], [8.501, 9.265, 11.612], [8.414, 3.063, 7.804], [5.112, 5.533, 5.723], [1.856, 10.328, 10.33], [1.471, 6.856, 6.184], [6.457, 8.043, 10.242], [10.038, 9.426, 9.642], [4.819, 0.511, 5.382], [10.468, 2.569, 11.493], [8.879, 8.308, 7.063], [3.933, 4.45, 11.801], [3.632, 4.993, 7.77], [3.628, 3.132, 5.736], [1.82, 6.147, 14.882], [6.029, 3.168, 10.902], [9.793, 8.506, 10.939], [3.395, 9.396, 12.061], [1.202, 9.896, 6.129], [1.726, 8.403, 5.649], [5.434, 4.679, 11.224], [1.096, 9.805, 7.733], [4.09, 7.516, 8.812], [7.354, 10.024, 5.65], [6.197, 5.166, 12.549], [2.146, 3.256, 10.392], [0.633, 2.748, 10.052], [10.402, 6.494, 5.916], [4.135, 9.396, 24.184], [9.392, 9.391, 24.196], [5.282, 0.642, 24.618], [5.624, 7.338, 19.136], [2.094, 2.506, 18.557], [0.356, 2.39, 22.799], [5.102, 7.138, 17.238], [5.607, 5.894, 22.799], [5.278, 4.145, 24.613], [3.723, 4.713, 16.354], [4.131, 5.892, 24.183], [8.138, 2.391, 22.613], [8.432, 2.326, 20.389], [1.473, 0.642, 23.081], [9.468, 7.763, 20.505], [3.122, 6.614, 16.418], [4.545, 9.065, 19.636], [8.474, 5.93, 20.499], [0.359, 9.392, 22.8], [8.133, 5.894, 22.612], [4.175, 1.95, 15.832], [9.444, 4.145, 20.671], [0.769, 4.115, 17.053], [1.468, 7.641, 23.077], [2.509, 3.064, 16.404], [2.806, 2.47, 20.476], [4.632, 5.729, 19.673], [2.842, 0.647, 24.556], [2.782, 9.319, 20.486], [0.035, 7.637, 24.611], [0.585, 7.668, 19.088], [5.278, 7.643, 24.614], [6.997, 0.26, 16.851], [6.892, 0.599, 20.861], [8.096, 0.643, 24.574], [8.156, 8.908, 16.934], [4.132, 2.392, 24.186], [2.031, 0.676, 20.889], [2.881, 5.889, 22.594], [9.761, 2.62, 18.803], [1.469, 4.14, 23.078], [2.887, 9.403, 22.596], [9.978, 5.869, 18.866], [5.613, 9.395, 22.804], [0.494, 4.106, 19.102], [9.102, 10.283, 15.698], [2.838, 4.144, 24.552], [9.39, 2.388, 24.195], [0.353, 5.89, 22.795], [1.677, 9.453, 18.842], [8.093, 7.643, 24.569], [6.723, 4.143, 23.095], [0.035, 4.139, 24.613], [7.202, 5.744, 18.856], [2.885, 2.39, 22.595], [7.158, 8.979, 18.747], [2.839, 7.644, 24.546], [6.928, 4.159, 21.005], [8.202, 9.352, 20.544], [9.336, 0.443, 20.102], [9.387, 5.889, 24.194], [9.824, 8.759, 17.898], [8.092, 4.142, 24.569], [8.142, 9.4, 22.613], [5.84, 4.204, 19.429], [0.039, 0.64, 24.616], [1.674, 7.73, 20.847], [6.727, 0.644, 23.098], [1.924, 6.799, 17.936], [5.612, 2.393, 22.805], [6.722, 7.644, 23.096], [4.62, 2.587, 19.747], [6.924, 4.728, 15.162], [7.12, 1.127, 14.372], [6.903, 7.553, 20.925], [1.676, 4.04, 20.788], [3.306, 10.458, 14.729], [8.669, 5.601, 12.416], [5.685, 2.93, 13.989], [7.919, 7.26, 15.953], [5.937, 6.774, 14.78], [1.881, 3.462, 14.437], [0.254, 0.662, 17.843], [1.452, 5.063, 12.382], [3.798, 8.106, 15.193], [10.132, 4.724, 14.229], [5.75, 0.654, 18.787], [8.055, 3.029, 12.517], [8.862, 4.789, 16.505], [10.298, 1.927, 13.692], [7.11, 2.601, 18.848], [1.54, 1.228, 15.901]]}, "structure_after_r2SCAN": {"cell_angstrom": [10.5, 10.5, 30.0], "elements": "O O O Si O Si O Si O O O Si Si O Si O Si O O Si O O O Si Si O O O Si Si O Si O Si O Si O Si O Si O O Si O Si O O O O Si O O O O O O O O O O Si O Si O Si O O O O O Si O Hf Hf O Hf O O O O O O Hf O Hf Hf O Hf O Hf O O O O O Hf Hf Hf O O Hf O Hf O O O O Hf Hf O O O Hf O O O Hf O O Hf O O O Hf O O O O O O Hf O Hf O O O Hf O O Hf O O Hf O O O O O Ac Ac Ac O Pm O Ac O O O Pm O Ac Ac O O", "tags": "11101001101000111110100100000011100101010110010010110101001111001000111022211212212212111122111211121212112121212212112221222121211121221212122111111111111111111111", "positions_angstrom": [[2.537, 5.845, 10.078], [4.316, 1.009, 12.664], [4.607, 0.258, 9.984], [3.048, 6.274, 8.614], [5.553, 5.632, 9.944], [3.704, 4.766, 6.149], [3.866, 1.414, 7.659], [4.605, -0.121, 11.558], [0.731, 8.372, 11.672], [5.513, 8.206, 5.534], [7.141, 7.497, 12.843], [8.765, 9.824, 6.467], [5.03, 0.634, 8.476], [2.208, 0.648, 5.71], [1.852, 9.545, 11.733], [6.023, 9.755, 12.011], [5.646, 7.099, 9.196], [9.361, 6.912, 10.623], [8.269, 1.672, 10.07], [8.962, 6.721, 6.658], [8.985, 1.977, 15.912], [8.94, 5.704, 7.938], [10.147, 10.12, 5.622], [1.348, 4.723, 13.94], [7.987, 1.631, 8.454], [7.657, 6.452, 5.688], [0.04, 3.918, 9.095], [5.44, 9.821, 7.585], [5.764, 9.775, 5.978], [8.961, 4.293, 8.734], [1.504, -0.08, 13.04], [7.069, 8.582, 11.661], [0.495, 1.471, 8.995], [3.611, 1.467, 6.059], [2.461, 5.691, 5.546], [8.075, 0.692, 15.525], [8.666, 0.412, 7.657], [7.677, 2.882, 10.966], [1.766, 6.825, 7.793], [0.724, 10.391, 9.156], [6.324, 6.992, 7.732], [8.187, 4.289, 10.182], [2.491, 4.609, 11.102], [6.371, 1.542, 8.526], [6.106, 6.777, 6.126], [8.574, 9.202, 11.611], [8.414, 3.063, 7.804], [5.112, 5.533, 5.723], [1.853, 10.306, 10.308], [1.471, 6.856, 6.184], [6.503, 8.033, 10.198], [10.013, 9.441, 9.604], [4.819, 0.511, 5.382], [10.537, 2.5, 11.43], [8.879, 8.308, 7.063], [3.956, 4.422, 11.764], [3.632, 4.993, 7.77], [3.628, 3.132, 5.736], [1.904, 5.945, 14.796], [6.045, 3.134, 10.912], [9.8, 8.417, 10.833], [3.461, 9.188, 11.894], [1.202, 9.896, 6.129], [1.726, 8.403, 5.649], [5.468, 4.658, 11.231], [1.096, 9.805, 7.733], [4.09, 7.516, 8.812], [7.354, 10.024, 5.65], [6.231, 5.11, 12.566], [2.202, 3.243, 10.29], [0.681, 2.734, 9.998], [10.402, 6.494, 5.916], [4.398, 9.063, 23.909], [9.654, 9.058, 23.921], [5.544, 0.31, 24.343], [5.842, 7.027, 18.895], [2.284, 2.197, 18.328], [0.618, 2.058, 22.524], [5.318, 6.788, 17.036], [5.87, 5.562, 22.524], [5.54, 3.813, 24.338], [3.958, 4.403, 16.02], [4.394, 5.56, 23.908], [8.4, 2.058, 22.338], [8.657, 2.04, 20.119], [1.735, 0.31, 22.806], [9.709, 7.459, 20.262], [3.323, 6.265, 16.224], [4.782, 8.8, 19.366], [8.714, 5.625, 20.228], [0.621, 9.06, 22.526], [8.396, 5.562, 22.337], [4.322, 1.585, 15.809], [9.677, 3.852, 20.46], [1.002, 3.852, 16.869], [1.73, 7.309, 22.802], [2.674, 2.77, 16.18], [3.044, 2.13, 20.193], [4.892, 5.401, 19.478], [3.104, 0.315, 24.281], [3.002, 9.012, 20.193], [0.297, 7.304, 24.336], [0.812, 7.364, 18.825], [5.54, 7.31, 24.339], [7.169, -0.07, 16.675], [7.124, 0.267, 20.607], [8.358, 0.31, 24.299], [8.364, 8.593, 16.66], [4.395, 2.06, 23.911], [2.254, 0.351, 20.631], [3.143, 5.557, 22.319], [9.988, 2.355, 18.588], [1.732, 3.808, 22.804], [3.149, 9.071, 22.321], [10.2, 5.568, 18.651], [5.875, 9.063, 22.529], [0.752, 3.818, 18.88], [9.236, 9.987, 15.431], [3.101, 3.811, 24.277], [9.652, 2.056, 23.92], [0.615, 5.557, 22.52], [1.906, 9.134, 18.555], [8.355, 7.311, 24.294], [6.986, 3.811, 22.82], [0.297, 3.807, 24.338], [7.43, 5.415, 18.598], [3.148, 2.058, 22.32], [7.377, 8.642, 18.501], [3.101, 7.312, 24.271], [7.147, 3.803, 20.73], [8.436, 9.028, 20.26], [9.546, 0.132, 19.829], [9.65, 5.556, 23.92], [10.03, 8.422, 17.628], [8.354, 3.809, 24.294], [8.404, 9.068, 22.338], [6.065, 3.87, 19.145], [0.302, 0.307, 24.341], [1.906, 7.433, 20.594], [6.99, 0.311, 22.823], [2.213, 6.418, 17.832], [5.874, 2.06, 22.53], [6.985, 7.311, 22.821], [4.854, 2.222, 19.463], [6.98, 4.455, 15.138], [7.23, 0.933, 14.222], [7.148, 7.226, 20.673], [1.937, 3.704, 20.564], [3.447, 10.116, 14.597], [8.805, 5.527, 12.403], [5.729, 2.763, 13.921], [8.106, 6.97, 15.684], [6.099, 6.491, 14.635], [2.035, 3.272, 14.246], [0.396, 0.384, 17.579], [1.453, 4.988, 12.303], [4.069, 7.709, 14.982], [10.234, 4.49, 14.178], [6.016, 0.328, 18.586], [8.108, 2.982, 12.493], [8.951, 4.468, 16.401], [10.411, 1.708, 13.6], [7.342, 2.283, 18.574], [1.659, 1.017, 15.669]]}, "notes_on_the_results": {"known_limit": "Where our DFT code holds a lanthanide's 4f shell in the core, it uses pslibrary's PAW files with an added f projector. That projector was set by agreement with VASP, so a repeat in VASP isn't wholly independent. "}, "run_times": ["melt and quench of 2 cells with the learned potential PET-MAD, 64 runs (164 atoms): 2,032 to 6,404 s each on 4 vCPUs (AMD EPYC, Intel Xeon).", "r²SCAN relaxation in our DFT code, 127 runs (164 atoms): 385 to 2,608 s each on 16 vCPUs (AMD EPYC, Intel Xeon).", "HSE06 single point in our DFT code, 4 runs (164 atoms): 927 to 1,540 s each on 16 vCPUs (AMD EPYC)."]}